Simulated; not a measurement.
{"formula": "Sr2CoC4", "space_group": "P-1", "property": "magnetic ground state among collinear orders", "method": {"name": "r²SCAN", "program": "dft", "known_error": "On insulators without a U in our tests, it told rightly whether a magnet has a net moment or is an antiferromagnet in 124 of 135, missed measured ordered moments by 0.4 μB on average, and gave an order to 9 of 22 that really have none. Its competing phases and elements may have used any of our builds. Put on one zero, their energies agreed within 0.13 meV per atom in nine of ten, but about one magnetic run in fifty ended in another state."}, "notes": ["The moments are spins alone, and a site's is that within a sphere whose radius is about 0.4 of its atom's shortest bond.", "r²SCAN puts the magnetic metals Cr, Fe and Co too low in energy beside many of their compounds, so one that has been made can seem unstable, most of all where that element is among its competing phases.", "In an intermetallic compound, boride, carbide or silicide of a transition metal, the gap in r²SCAN can be too wide as well as too narrow."], "caution": "Some of these results are doubtful; see the notes after them.", "values": {"magnetic_order": "antiferromagnetic", "kind_of_order_is_decided_in_this_method": true, "net_moment_μB_per_formula_unit": 0.0, "site_moments_μB": {"Co": [0.99, -0.99]}, "list_of_orders": [{"order": "the ground state's order (spins opposed in half of the Co–Co pairs at 2.68 Å and half at 6.72 Å)", "energy_meV_per_magnetic_atom": -42}, {"order": "spins opposed in none of the Co–Co pairs at 2.68 Å and half at 6.72 Å", "energy_meV_per_magnetic_atom": -4.1}, {"order": "spins opposed in none of the Co–Co pairs at 2.68 Å and all at 6.72 Å", "energy_meV_per_magnetic_atom": -3.4}, {"order": "parallel spins", "energy_meV_per_magnetic_atom": 0}, {"order": "spins opposed in all of the Co–Co pairs at 2.68 Å and none at 6.72 Å", "energy_meV_per_magnetic_atom": 37}]}, "structure": {"cell": {"a": 5.365, "b": 7.059, "c": 7.276, "alpha": 64.21, "beta": 68.86, "gamma": 70.33}, "sites": [["Sr", "2i", 0.143, 0.1865, 0.0351], ["Sr", "2i", 0.3438, 0.4781, 0.3166], ["Co", "2i", 0.2477, 0.0034, 0.4966], ["C", "2i", 0.0392, 0.7614, 0.5758], ["C", "2i", 0.141, 0.5678, 0.6882], ["C", "2i", 0.3671, 0.814, 0.9392], ["C", "2i", 0.4441, 0.9222, 0.7413]], "relaxed_in": "r²SCAN", "starting_structure": "a calculated one from the Alexandria database"}, "ground_state": {"method": "r²SCAN", "program": "dft", "energy_above_hull_meV_per_atom": 106}, "notes_on_the_results": {"notes": ["By their coarse meshes of k-points, the list's energies can be several meV off.", "The crystal's relaxation began in space group Ibam with 14 atoms in the primitive cell, and didn't keep that symmetry.", "Spins are parallel out to 2.66 Å, and opposed in all of the Co–Co pairs at 2.71 Å. The spins form (110) layers 2.2 Å apart, two up and two down.", "This is the lowest state found from 13 collinear starts. The list's distances and energies, per Co, are from rougher runs with fewer k-points, on one structure from earlier in the search, far from the final one. With the two compared states relaxed and with the full k-points, this state lies 58 meV per Co below parallel spins. The list leaves out further states, from +41 up. In the list, the states at −3.4, 0 and +37 are metals."]}}